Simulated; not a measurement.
{"formula": "C11H24BrNO2", "space_group": "P-1", "property": "band gap", "method": {"name": "HSE06, without phonons or spin–orbit coupling, but for the values that name the coupling", "program": "dft", "known_error": "In our tests on crystals of molecules or rare-gas atoms, HSE06's gap was 2 to 4.6 eV narrower than our G₀W₀'s and 3.8 narrower than one measured band gap, though 0.3 above one edge of absorption."}, "notes": ["HSE06's band edges were sought on its k-mesh, at points where the ground state's bands lie at or near their edges, and where its own levels pointed to a narrower gap. So a place that symmetry doesn't fix is usually taken from those bands, and is only rough.", "Coordinates of k are in the reciprocal axes of the conventional cell."], "structure": {"cell": {"a": 6.923, "b": 7.204, "c": 13.491, "alpha": 85.09, "beta": 86.07, "gamma": 79.95}, "sites": [["C", "2i", 0.0337, 0.2875, 0.3027], ["C", "2i", 0.0439, 0.2205, 0.4129], ["C", "2i", 0.0653, 0.2548, 0.0888], ["C", "2i", 0.0935, 0.8249, 0.7463], ["C", "2i", 0.2027, 0.916, 0.9026], ["C", "2i", 0.2049, 0.2359, 0.5741], ["C", "2i", 0.1947, 0.304, 0.4641], ["C", "2i", 0.263, 0.579, 0.8678], ["C", "2i", 0.3612, 0.3088, 0.6273], ["C", "2i", 0.3919, 0.9708, 0.8575], ["C", "2i", 0.4307, 0.7748, 0.4079], ["H", "2i", 0.0228, 0.5609, 0.7052], ["H", "2i", 0.0242, 0.9735, 0.745], ["H", "2i", 0.0369, 0.2809, 0.0099], ["H", "2i", 0.0601, 0.2764, 0.6119], ["H", "2i", 0.1009, 0.744, 0.5487], ["H", "2i", 0.0819, 0.0659, 0.4205], ["H", "2i", 0.0878, 0.0413, 0.8982], ["H", "2i", 0.1207, 0.3731, 0.1151], ["H", "2i", 0.1675, 0.1235, 0.1029], ["H", "2i", 0.1598, 0.4588, 0.4564], ["H", "2i", 0.1824, 0.266, 0.2683], ["H", "2i", 0.1927, 0.4708, 0.8408], ["H", "2i", 0.2399, 0.8148, 0.7098], ["H", "2i", 0.2224, 0.868, 0.9812], ["H", "2i", 0.2358, 0.0807, 0.5804], ["H", "2i", 0.2864, 0.5484, 0.9471], ["H", "2i", 0.3385, 0.2661, 0.425], ["H", "2i", 0.3418, 0.2746, 0.7076], ["H", "2i", 0.3398, 0.4637, 0.6165], ["H", "2i", 0.3216, 0.7263, 0.3663], ["H", "2i", 0.4012, 0.5896, 0.8262], ["H", "2i", 0.4027, 0.7364, 0.4871], ["H", "2i", 0.4087, 0.9291, 0.397], ["H", "2i", 0.5455, 0.166, 0.8719], ["O", "2i", 0.4199, 0.1238, 0.8993], ["O", "2i", 0.5015, 0.8905, 0.795], ["N", "2i", 0.1265, 0.7643, 0.8556], ["Br", "2i", 0.2032, 0.7035, 0.1605]], "relaxed_in": "r²SCAN+rVV10", "starting_structure": "a measured one from the Crystallography Open Database"}, "values": {"band_gap_eV": 5.81, "gap_type": "indirect, but nearly direct", "valence_top_at": "near k = (0.13, 0.3, −0.09)", "conduction_bottom_at": "zone-boundary point k = (0, 0.5, 0.5)", "least_direct_gap_eV": 5.82, "least_direct_gap_at": "zone-boundary point k = (0, 0.5, 0.5)", "band_gap_with_spin_orbit_eV": 5.71}, "ground_state": {"method": "r²SCAN+rVV10", "program": "dft", "energy_above_hull_meV_per_atom": 102, "band_gap_eV": 4.84, "magnetic_order": "none"}, "notes_on_the_results": {"notes": ["The gap with spin–orbit coupling is HSE06's, less the 0.10 eV that the coupling takes from the gap in r²SCAN on this structure.", "The remaining notes are on the crystal's structure and ground state.", "Its volume ends 8% smaller than in the measured structure from which it began. The calculation leaves out thermal and zero-point expansion."]}, "run_times": {"this_property": ["HSE06 single point with band energies (78 atoms, 8 k-points, bands at 5 k-points): 27 s on 32 vCPUs (AMD EPYC).", "r²SCAN single point, 2 runs (78 atoms): 8 s (16 k-points) and 20 s (64 k-points) on 16 vCPUs.", "r²SCAN single point with band energies, 2 runs (78 atoms, 16 k-points): 11 s (bands at 22 k-points) and 17 s (bands at 73 k-points) on 16 vCPUs (AMD EPYC).", "r²SCAN+SOC single point with band energies (78 atoms, 16 k-points, with a search for the band edges over many further k-points): 18 s on 16 vCPUs (AMD EPYC).", "Together these used 34 vCPU-minutes.", "Of these, the runs added for a study of the band edges with spin–orbit coupling (methods run: r²SCAN, r²SCAN+SOC) used 20 vCPU-minutes.", "A calculation may also rest on runs that weren't added for it."]}}